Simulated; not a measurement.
{"formula": "Cu3NbS4", "space_group": "P-43m", "property": "relaxed structure and ground state", "method": {"name": "r²SCANh", "program": "dft", "in_general": "The crystal is relaxed with density functional theory in a plane-wave PAW code, using r²SCANh, a hybrid of r²SCAN with a tenth of exact exchange, with spin. DFT starts from a learned potential's guess (PET-MAD or PET-OMat) where that lies near the starting structure, and from the starting structure too where the guess goes far. A few collinear magnetic orders are tried wherever a moment survives, and the relaxation keeps the starting symmetry unless such an order lowers it. All this is at 0 K, for perfectly ordered crystals, without zero-point energy, spin–orbit coupling, a Hubbard U or long-range dispersion forces. Here r²SCAN relaxes each crystal first and searches its magnetic orders. r²SCANh then relaxes it again on a coarser k-mesh, and its energy is corrected to the usual mesh by the change that r²SCAN shows between the two. That leaves an error of about 2 meV per atom in an insulator, and up to 20 in a metal. Where both functionals give a crystal no moments and a gap of over 0.15 eV, and r²SCAN shows that the coarser mesh displaces its structure, that is corrected in the same way."}, "values": {"volume_Å3_per_atom": 20.78, "density_g_per_cm3": 4.11, "formation_energy_eV_per_atom": -0.76, "band_gap_eV": 2.5, "least_direct_gap_eV": 2.97, "magnetic_order": "none"}, "structure": {"cell": {"a": 5.498}, "sites": [["Cu", "3c", 0, 0.5, 0.5], ["Nb", "1b", 0.5, 0.5, 0.5], ["S", "4e", 0.2583, 0.2583, 0.2583]], "relaxed_in": "r²SCANh", "starting_structure": "a measured one from the Crystallography Open Database", "before_relaxation": {"space_group": "P-43m", "cell": {"a": 5.5}, "sites": [["Cu", "3c", 0, 0.5, 0.5], ["Nb", "1b", 0.5, 0.5, 0.5], ["S", "4e", 0.2574, 0.2574, 0.2574]]}}, "measured": ["Measured at 294 K: a = 5.500 Å (Kars et al., Acta Crystallographica E, 2005; COD 2206580). The relaxed volume is 0.1% smaller. In the measured cell, the relaxed fractional coordinates put every atom within 0.01 Å of its measured place."], "notes_on_the_results": {"notes": ["Relaxed Cu₃NbS₄: space group P-43m, 8 atoms in the primitive cell, 20.78 Å³ per atom, 4.11 g/cm³", "Neighbours: Cu has 4 S at 2.36 Å and 2 Nb at 2.75 Å [CuS₄ tetrahedron]. Nb has 4 S at 2.30 Å and 6 Cu at 2.75 Å [NbS₄ tetrahedron]. S has 1 Nb at 2.30 Å and 3 Cu at 2.36 Å. The shortest Cu–Cu distance is 3.89 Å.", "Formation energy: −0.760 eV per atom, from fcc Cu (space group Fm-3m), bcc Nb (space group Im-3m) and orthorhombic S₈ (space group Fddd).", "Magnetism: no moments.", "r²SCAN had relaxed the crystal to 20.63 Å³ per atom.", "Band gap (r²SCANh): 2.50 eV, indirect, from R to X. The least direct gap is 2.97 eV, at a point near k = (0.5, 0.5, 0.29). On this structure r²SCAN's gap is 1.84 eV, and its least direct gap is 2.28 eV. Here k is in the reciprocal axes of the conventional cell."]}, "run_times": {"this_calculation": ["r²SCAN single point, 4 runs (8 atoms): from 5 s (32 k-points) to 10 s (54 k-points, spin-polarised) on 4 vCPUs (AMD EPYC), summing to 31 s.", "r²SCAN relaxation (8 atoms, 54 k-points, 5 steps): 9 s on 4 vCPUs (AMD EPYC).", "r²SCANh relaxation (8 atoms, 32 k-points, 4 steps): 13 s on 16 vCPUs (AMD EPYC).", "r²SCAN single point with band energies, 3 runs (8 atoms, 54 k-points): from 6 s (bands at 14 k-points) to 8 s (bands at 34 k-points) on 4 vCPUs (AMD EPYC), summing to 22 s.", "r²SCANh single point with band energies (8 atoms, 54 k-points, bands at 5 k-points): 44 s on 16 vCPUs (AMD EPYC).", "Together these used 19 vCPU-minutes."]}}